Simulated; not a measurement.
{"formula": "Sr2LaN2", "space_group": "R-3m", "property": "one free layer's structure and bands, and the energy to peel it off the crystal", "method": {"name": "r²SCAN+rVV10", "program": "dft", "known_error": "In our tests its exfoliation energies lay within the wide scatter of measurements for three crystals and 35% under the one measurement for a fourth, and of gapless layers only graphene has been compared, whose work function it put 0.3 eV too low."}, "notes": ["The layer's values leave out spin–orbit coupling.", "The layer was relaxed with about 14 Å of vacuum between its images, keeping its symmetry, and wasn't tested for distortions or unstable vibrations. Its cell is converged to about 0.3% by its stress, with any steps made between relaxations in fixed cells.", "The space group and the ground state are the bulk crystal's, as are the sizes of the errors in the later notes, though their warnings about the method hold for the layer too."], "caution": "Some of these results are doubtful; see the notes after them.", "values": {"exfoliation_energy_meV_per_Å2": 65.3, "exfoliation_energy_meV_per_atom": 161, "exfoliation_energy_from_a_better_stacking_meV_per_Å2": 65.8, "layer_band_gap_eV": 0.0, "layer_states_at_fermi_level_per_eV_per_atom": 0.44, "layer_work_function_eV": 3.63, "layer_magnetic_order": "none", "layer_thickness_between_outermost_nuclei_Å": 5.79, "layer_strain_when_freed_percent": 0.0, "layer_spacing_in_the_crystal_Å": 10.02, "shortest_contact_between_layers_Å": 4.77}, "structure": {"free_layer": {"layer_group_in_its_standard_setting": "p-3m1", "cell": {"a": 3.778, "b": 3.778, "gamma": 120.0}, "columns": ["element", "x", "y", "height_Å"], "atoms": [["Sr", 0.3333, 0.6667, -2.893], ["Sr", 0.6667, 0.3333, 2.893], ["La", 0.0, 0.0, 0.0], ["N", 0.6667, 0.3333, -1.517], ["N", 0.3333, 0.6667, 1.517]], "relaxed_in": "r²SCAN+rVV10"}, "bulk_crystal": {"cell": {"a": 3.778, "c": 30.06}, "sites": [["Sr", "6c", 0, 0, 0.2372], ["La", "3a", 0, 0, 0], ["N", "6c", 0, 0, 0.3835]], "relaxed_in": "r²SCAN+rVV10", "starting_structure": "a calculated one from the Alexandria database"}}, "ground_state": {"method": "r²SCAN+rVV10", "program": "dft", "energy_above_hull_meV_per_atom": 12, "magnetic_order": "none"}, "notes_on_the_results": {"notes": ["Those differ slightly, which adds to the error of any difference between the runs, and can by itself fail a check.", "By an estimate from runs of rigid layers, the crystal would gain 0.5 meV/Å² by sliding its layers to another stacking.", "The shortest contact between the crystal's layers is Sr–Sr, which may be partly a chemical bond, unlike those in the van der Waals crystals of our tests."]}, "run_times": {"this_property": ["r²SCAN+rVV10 single point, 3 runs (5 atoms, 1,575 k-points): 17 to 37 s each on 4 vCPUs (AMD EPYC), summing to 91 s.", "r²SCAN+rVV10 single point (5 atoms, 1,575 k-points): 18 s on 16 vCPUs (AMD EPYC).", "r²SCAN+rVV10 single point, 4 runs (5 atoms, 225 k-points, cell with vacuum): from 15 s to 68 s (spin-polarised) on 4 vCPUs, summing to 2.9 min.", "r²SCAN+rVV10 relaxation in a fixed cell, 2 runs (5 atoms, 225 k-points, cell with vacuum): 17 s (3 steps) and 23 s (5 steps) on 16 vCPUs (AMD EPYC).", "r²SCAN+rVV10 single point with band energies (5 atoms, 225 k-points, bands at 115 k-points, cell with vacuum): 9 s on 16 vCPUs (AMD EPYC).", "Together these used 35 vCPU-minutes."]}}